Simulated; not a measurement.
{"formula": "SrCaRh2Si2", "space_group": "P4mm", "property": "plasma frequency and Fermi velocity", "method": {"name": "r²SCAN", "program": "The DFT code and BoltzTraP2 26.3.1", "known_error": "In our tests on 28 metals, its plasma frequencies missed the measured ones by 13% in the median and were mostly too high, most of all in the magnets Fe and FeSn, at 1.7 and 2.6 times the measured."}, "notes": ["BoltzTraP2 interpolated the bands from 160 irreducible k-points. The sums over the Fermi surface are at 300 K, without spin–orbit coupling. The plasma frequency is Drude's, unscreened. All electrons are taken to have one mean free path λ, which isn't calculated. Correlations that make electrons heavier are left out."], "structure": {"cell": {"a": 4.074, "c": 8.057}, "sites": [["Sr", "1a", 0, 0, 0], ["Ca", "1b", 0.5, 0.5, 0.3701], ["Rh", "2c", 0.5, 0, 0.6657], ["Si", "1a", 0, 0, 0.5096], ["Si", "1b", 0.5, 0.5, 0.8187]], "relaxed_in": "r²SCAN", "starting_structure": "a calculated one from the Open Quantum Materials Database"}, "values": {"plasma_frequency_eV": 3.7, "rms_fermi_velocity_1e5_m_per_s": 5.16, "resistivity_times_mean_free_path_1e-16_ohm_m2": 19.0, "lowest_plasma_frequency_eV": 3.4, "highest_plasma_frequency_eV": 4.24, "resistivity_times_mean_free_path_along_best_axis_1e-16_ohm_m2": 15.3, "resistivity_times_mean_free_path_along_worst_axis_1e-16_ohm_m2": 21.6}, "ground_state": {"method": "r²SCAN", "program": "dft", "energy_above_hull_meV_per_atom": 19, "magnetic_order": "none"}, "notes_on_the_results": {"notes": ["The plasma frequency is 3.40 eV in the ab plane and 4.24 along c, with a root mean square of 3.70. On their own k-mesh, these sums have 0.44 states per eV and atom at the Fermi level.", "The resistivity times λ is 21.6 × 10⁻¹⁶ Ω m² in the ab plane and 15.3 along c, with a harmonic mean of 19.0."]}, "run_times": {"this_property": ["r²SCAN single point with band energies, 2 runs (6 atoms, 384 k-points): 16 s (bands at 160 k-points) and 18 s (bands at 65 k-points) on 4 vCPUs (AMD EPYC).", "r²SCAN single point with band energies (6 atoms, 384 k-points, bands at 320 k-points): 11 s on 16 vCPUs (AMD EPYC).", "BoltzTraP2, band interpolation and Boltzmann transport, 2 runs (6 atoms, 4 bands): 5 s (160 irreducible k-points) and 6 s (65 irreducible k-points) on 4 vCPUs (AMD EPYC).", "Together these used 5.9 vCPU-minutes."]}}